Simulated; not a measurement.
{"material": "amorphous SiO₂/largely crystalline HfO₂ with an oxide layer of 75% Al and 25% V", "family": "dipole layers between amorphous silica and largely crystalline hafnia", "design": {"dopant": "V", "codopant": "Al", "share": 75}, "added_cations_1e14_per_cm2": {"Al": 5.44, "V": 1.81}, "method": "Learned potentials made this structure. NEP89 quenched the two films, and PET-MAD relaxed them, and then, with every mass set to 25 u, melted the middle of the stack at 5000 K, held it at 3200 K for 4.5 ps, cooled it to 1400 K in 9 ps and then to 100 K, and relaxed it. r²SCAN at 500 eV (PAW, Γ point, dipole correction) then relaxed it for up to 12 steps, towards 0.12 eV/Å. Atoms tagged 0 stayed where the potentials put them, and those tagged 2 moved as one body. The undoped stacks' and crystalline oxides' values were calculated beforehand in the DFT code, with the same PAW files. A threshold shift is the vacuum step of a blank, which is the same stack with a layer of HfO₂, less this stack's.", "check_against_measurements": "This method missed its check: for six elements, differences between mean shifts were 0.32 V off, where 0.25 was allowed and predicting no change gives 0.44. That supports a large change's direction, and not its size. The other quantities are unchecked. Measured with Al alone, in other stacks: +40 mV for each 10¹⁴/cm² (Suarez-Segovia et al., IEEE Electron Device Letters), and +0.12 V for 0.56 nm of its oxide (Zheng et al., IEEE Transactions on Electron Devices, 2022). No measured shift was compared for V.", "limits": "There is no silicon channel, gate metal or fixed charge, and the layer was put at the interface by hand. The potentials have no explicit long-range electrostatics. PET-MAD's energies favour large dipoles more than r²SCAN's do, so it probably exaggerates differences between layers. The slab's free faces can set its gap. The melt's height is fixed by an assumed volume for each oxide, which the added thickness mostly repeats.", "note": "This is one small glass. Its step scatters from glass to glass by 0.6 to 1.2 V, depending on the layer, so only the mean of many is a prediction. A state's shares are as the DFT code divides it among the atoms, and another division would give other shares.", "zero_of_the_shifts": "The blank only adds HfO₂ to HfO₂, which should shift nothing, yet its vacuum step lies 0.26 ± 0.05 V from that of the stack with no layer, for an unknown cause. So the zero of these shifts is unsure by about that much, and those from the blank were mostly more negative than the measured ones.", "threshold_shift_of_all_cells_V": {"mean": 0.284, "standard_error": 0.077, "cells": 127, "mean_from_the_stack_with_no_layer": 0.555}, "r2SCAN": {"vacuum_step_hafnia_less_silica_eV": -1.965, "slab_gap_eV": 1.321, "highest_filled_state_shares": {"Si": 0.02, "O": 0.94, "Hf": 0.03, "Al": 0.01, "V": 0.0}, "lowest_empty_state_shares": {"Si": 0.0, "O": 0.26, "Hf": 0.03, "Al": 0.0, "V": 0.72}, "threshold_shift_V": 0.439, "largest_force_left_eV_per_angstrom": 1.278, "dopants": {"Al": {"effective_coordination_number": 4.16, "oxygen_bond_angstrom": 1.8, "share_of_its_oxygens_on_Si": 0.5, "share_of_its_oxygens_on_Hf": 0.46}, "V": {"effective_coordination_number": 3.84, "oxygen_bond_angstrom": 1.727, "share_of_its_oxygens_on_Si": 0.0, "share_of_its_oxygens_on_Hf": 0.75}}, "Si_O_Si_bridges": 42, "oxygens_on_one_Si": 12, "O_O_bonds": 0}, "structure_from_the_learned_potentials": {"cell_angstrom": [10.5, 10.5, 29.0], "elements": "Si Si O O Si O Si O Si Si O O O O O O Si O O Si O O Si O O O O O Si O O O O Si O O Si Si O O Si O Si Si O O Si Si O O O O O O Si O O O O O O O Si O O Si O Si Si O O Si O O O Hf Hf O Hf Hf O Hf Hf O O O O O O Hf O O O O O O O O O Hf Hf O O O Hf Hf O O O Hf O O O O Hf O Hf O O Hf Hf O Hf Hf Hf Hf O O O O O Hf O Hf O O O O O Hf O O O Hf O Al V O O O O Al Al O O O Al O O Al V O O O Al O", "tags": "1010111100011110001000011011000000011001111000111010100111000110000100011122122211121221221112212221211211121222212111221211212111222211212111221111111111111111111111", "positions_angstrom": [[1.048, 1.602, 12.407], [3.743, 7.962, 6.224], [0.852, 8.36, 14.905], [6.683, 7.696, 8.119], [0.493, 3.781, 14.278], [1.26, 7.749, 9.6], [6.486, 10.271, 11.941], [2.725, 5.63, 9.259], [7.82, 4.75, 7.277], [2.595, 2.684, 7.554], [5.491, 1.182, 6.391], [6.222, 0.496, 18.401], [7.271, 4.312, 11.963], [6.986, 1.273, 11.668], [5.672, 9.872, 10.568], [7.615, 5.301, 8.796], [2.109, 6.927, 8.534], [10.08, 1.79, 8.39], [6.332, 6.48, 10.644], [6.416, 6.373, 9.004], [4.412, 10.348, 8.353], [3.906, 3.559, 7.873], [4.159, 0.345, 6.816], [7.535, 9.057, 11.99], [6.909, 6.436, 13.443], [9.396, 4.462, 7.114], [4.911, 2.76, 12.663], [4.124, 1.375, 10.44], [6.806, 7.455, 6.508], [1.114, 6.364, 7.402], [6.284, 1.548, 8.887], [2.072, 2.208, 8.99], [2.573, 7.153, 5.372], [4.028, 4.717, 8.994], [5.128, 5.672, 8.341], [0.517, 1.412, 10.904], [0.079, 8.81, 9.305], [6.64, 1.864, 7.322], [7.368, 5.939, 6.252], [2.571, 2.386, 12.296], [0.191, 9.642, 14.113], [0.09, 2.69, 13.11], [8.929, 8.325, 11.842], [9.496, 8.738, 6.58], [3.752, 9.564, 5.924], [1.523, 3.654, 6.88], [7.343, 6.642, 14.991], [0.784, 1.26, 9.339], [4.192, 3.988, 10.454], [0.493, 5.216, 5.184], [5.721, 10.123, 13.363], [6.892, 3.44, 7.045], [1.139, 0.15, 13.152], [9.544, 8.254, 8.141], [1.056, 6.641, 5.81], [7.583, 2.267, 14.089], [0.421, 5.344, 13.863], [0.896, 10.182, 8.979], [3.296, 7.754, 7.789], [2.926, 1.389, 6.663], [8.011, 1.134, 6.924], [9.713, 9.0, 10.613], [3.966, 2.656, 11.351], [10.473, 7.84, 5.627], [5.292, 7.533, 5.892], [9.605, 1.288, 6.896], [10.063, 10.273, 6.514], [5.199, 0.535, 9.577], [0.107, 3.94, 6.176], [7.954, 8.522, 6.037], [10.096, 2.412, 5.788], [7.289, 5.909, 11.905], [6.732, 2.665, 16.576], [0.679, 5.788, 16.51], [1.912, 4.144, 21.999], [8.632, 0.643, 23.38], [7.154, 2.308, 18.5], [4.63, 7.649, 21.805], [3.385, 0.645, 23.39], [6.046, 2.395, 22.28], [2.174, 9.915, 16.515], [1.67, 9.193, 18.373], [8.515, 1.564, 15.594], [9.883, 4.147, 21.794], [8.818, 4.584, 17.953], [9.882, 0.646, 21.798], [4.681, 2.399, 23.756], [5.685, 9.362, 20.244], [4.631, 0.649, 21.802], [0.799, 5.895, 22.28], [1.192, 3.715, 18.18], [0.987, 0.755, 18.406], [3.15, 2.594, 19.872], [9.88, 7.646, 21.795], [1.911, 7.647, 22.0], [6.921, 8.126, 15.476], [9.929, 2.398, 23.754], [7.489, 9.396, 23.804], [7.489, 5.891, 23.809], [7.028, 9.126, 17.7], [6.046, 9.395, 22.282], [1.954, 3.37, 14.748], [7.353, 10.44, 16.028], [2.238, 2.396, 23.816], [9.469, 7.718, 19.662], [9.719, 0.721, 19.562], [2.898, 7.573, 18.077], [2.24, 9.396, 23.815], [8.531, 9.553, 19.198], [3.384, 7.646, 23.392], [7.161, 0.645, 21.988], [4.631, 4.153, 21.805], [1.911, 0.646, 22.002], [0.417, 9.42, 20.121], [0.798, 2.395, 22.284], [5.505, 7.983, 18.04], [5.409, 4.198, 16.449], [5.849, 6.065, 20.083], [9.93, 9.392, 23.755], [8.635, 7.642, 23.381], [9.796, 4.167, 19.714], [7.488, 2.393, 23.803], [4.664, 0.548, 19.69], [4.403, 7.713, 19.62], [0.797, 9.395, 22.283], [1.876, 5.878, 18.273], [7.161, 4.145, 21.99], [0.658, 5.714, 19.968], [3.795, 4.582, 17.76], [0.584, 2.394, 20.155], [7.158, 7.643, 21.996], [3.384, 4.145, 23.391], [9.93, 5.893, 23.751], [8.634, 4.143, 23.379], [3.221, 9.562, 19.611], [8.96, 6.354, 15.358], [4.681, 5.896, 23.766], [7.981, 7.313, 18.251], [2.238, 5.896, 23.811], [4.57, 4.349, 19.668], [3.288, 5.885, 19.904], [8.587, 5.796, 20.159], [4.683, 9.398, 23.761], [6.044, 5.893, 22.288], [6.327, 4.294, 18.524], [3.481, 2.862, 14.046], [1.887, 2.286, 18.783], [9.737, 8.71, 13.17], [8.56, 2.479, 19.998], [4.516, 3.991, 14.828], [0.377, 7.641, 18.277], [7.318, 5.777, 18.903], [0.282, 6.713, 14.951], [4.853, 9.802, 16.109], [6.637, 5.632, 16.03], [3.523, 1.308, 17.835], [6.799, 2.739, 12.615], [8.879, 1.414, 17.771], [8.712, 6.723, 11.661], [9.57, 4.967, 16.43], [3.544, 0.364, 16.282], [5.687, 2.386, 20.094], [3.532, 1.274, 14.886], [9.889, 0.21, 15.018], [6.206, 9.664, 14.928], [9.832, 3.492, 15.485]]}, "structure_after_r2SCAN": {"cell_angstrom": [10.5, 10.5, 29.0], "elements": "Si Si O O Si O Si O Si Si O O O O O O Si O O Si O O Si O O O O O Si O O O O Si O O Si Si O O Si O Si Si O O Si Si O O O O O O Si O O O O O O O Si O O Si O Si Si O O Si O O O Hf Hf O Hf Hf O Hf Hf O O O O O O Hf O O O O O O O O O Hf Hf O O O Hf Hf O O O Hf O O O O Hf O Hf O O Hf Hf O Hf Hf Hf Hf O O O O O Hf O Hf O O O O O Hf O O O Hf O Al V O O O O Al Al O O O Al O O Al V O O O Al O", "tags": "1010111100011110001000011011000000011001111000111010100111000110000100011122122211121221221112212221211211121222212111221211212111222211212111221111111111111111111111", "positions_angstrom": [[1.091, 1.925, 12.35], [3.743, 7.962, 6.224], [1.015, 8.844, 15.015], [6.683, 7.696, 8.119], [0.588, 4.218, 14.151], [1.254, 7.761, 9.594], [6.572, 10.575, 11.99], [2.723, 5.625, 9.27], [7.82, 4.75, 7.277], [2.595, 2.684, 7.554], [5.491, 1.182, 6.391], [6.222, 1.563, 18.356], [7.368, 4.55, 11.967], [7.028, 1.569, 11.609], [5.806, 9.989, 10.648], [7.615, 5.301, 8.796], [2.109, 6.927, 8.534], [10.08, 1.79, 8.39], [6.313, 6.604, 10.612], [6.416, 6.373, 9.004], [4.412, 10.348, 8.353], [3.906, 3.559, 7.873], [4.159, 0.345, 6.816], [7.774, 9.51, 12.197], [6.796, 6.708, 13.341], [9.396, 4.462, 7.114], [4.969, 2.997, 12.646], [4.164, 1.394, 10.494], [6.806, 7.455, 6.508], [1.114, 6.364, 7.402], [6.284, 1.548, 8.887], [2.072, 2.208, 8.99], [2.573, 7.153, 5.372], [4.028, 4.717, 8.994], [5.128, 5.672, 8.341], [0.515, 1.572, 10.901], [0.085, 8.835, 9.297], [6.64, 1.864, 7.322], [7.368, 5.939, 6.252], [2.626, 2.643, 12.229], [0.282, 10.003, 14.125], [0.195, 3.107, 12.985], [9.017, 8.555, 11.893], [9.496, 8.738, 6.58], [3.752, 9.564, 5.924], [1.523, 3.654, 6.88], [7.319, 7.211, 14.786], [0.78, 1.288, 9.346], [4.31, 4.021, 10.422], [0.493, 5.216, 5.184], [5.748, 10.572, 13.387], [6.892, 3.44, 7.045], [1.185, 0.517, 13.17], [9.544, 8.254, 8.141], [1.056, 6.641, 5.81], [7.575, 2.552, 14.071], [0.52, 5.8, 13.808], [0.918, 10.208, 9.0], [3.296, 7.754, 7.789], [2.926, 1.389, 6.663], [8.011, 1.134, 6.924], [9.754, 9.14, 10.61], [4.049, 2.731, 11.342], [10.473, 7.84, 5.627], [5.292, 7.533, 5.892], [9.605, 1.288, 6.896], [10.063, 10.273, 6.514], [5.216, 0.536, 9.585], [0.107, 3.94, 6.176], [7.954, 8.522, 6.037], [10.096, 2.412, 5.788], [7.271, 6.136, 11.878], [6.658, 3.5, 16.436], [0.577, 6.464, 16.421], [1.855, 5.113, 21.87], [8.575, 1.612, 23.252], [7.214, 3.404, 18.34], [4.573, 8.618, 21.677], [3.328, 1.614, 23.262], [5.989, 3.364, 22.152], [2.191, 10.839, 16.36], [1.694, 10.156, 18.235], [8.591, 2.005, 15.555], [9.826, 5.116, 21.666], [8.884, 4.957, 17.714], [9.824, 1.615, 21.67], [4.624, 3.368, 23.628], [5.69, 10.291, 20.015], [4.574, 1.618, 21.674], [0.742, 6.864, 22.152], [1.194, 4.689, 18.159], [0.995, 1.734, 18.25], [3.161, 3.447, 19.778], [9.823, 8.616, 21.667], [1.854, 8.616, 21.872], [7.101, 8.732, 14.985], [9.872, 3.367, 23.626], [7.432, 10.365, 23.676], [7.432, 6.86, 23.681], [6.934, 10.129, 18.03], [5.989, 10.364, 22.154], [2.027, 3.751, 14.649], [7.359, 10.984, 16.165], [2.181, 3.365, 23.687], [9.528, 8.582, 19.499], [9.698, 1.651, 19.469], [2.929, 8.512, 17.93], [2.182, 10.365, 23.686], [8.485, 10.47, 19.368], [3.326, 8.615, 23.264], [7.104, 1.614, 21.86], [4.574, 5.122, 21.676], [1.854, 1.615, 21.874], [0.453, 10.365, 19.969], [0.741, 3.364, 22.155], [5.776, 8.394, 18.155], [5.326, 4.988, 16.247], [5.726, 6.975, 20.1], [9.873, 10.361, 23.626], [8.578, 8.611, 23.253], [9.676, 5.12, 19.564], [7.431, 3.362, 23.675], [4.63, 1.582, 19.553], [4.308, 8.583, 19.532], [0.74, 10.364, 22.155], [1.76, 6.875, 18.112], [7.104, 5.114, 21.862], [0.509, 6.757, 19.828], [3.788, 5.315, 17.622], [0.566, 3.329, 20.038], [7.101, 8.612, 21.868], [3.326, 5.114, 23.263], [9.873, 6.862, 23.623], [8.577, 5.112, 23.251], [3.257, 10.486, 19.462], [8.91, 6.783, 15.128], [4.624, 6.865, 23.638], [8.157, 8.382, 18.033], [2.181, 6.865, 23.683], [4.564, 5.262, 19.51], [3.199, 6.784, 19.714], [8.406, 6.702, 19.769], [4.626, 10.367, 23.632], [5.987, 6.862, 22.159], [6.33, 5.373, 18.368], [3.581, 3.386, 13.929], [1.875, 3.236, 18.682], [10.01, 8.739, 13.222], [8.558, 3.393, 19.913], [4.524, 4.672, 14.58], [0.437, 8.595, 18.082], [6.96, 7.109, 18.647], [0.193, 7.295, 14.706], [4.93, 10.383, 16.29], [6.518, 6.473, 15.948], [3.558, 2.158, 17.72], [6.834, 3.01, 12.575], [8.824, 2.154, 17.69], [8.676, 6.988, 11.673], [9.598, 5.462, 16.22], [3.696, 1.084, 16.264], [5.683, 3.42, 19.949], [3.88, 1.868, 14.827], [9.812, 0.554, 14.903], [6.26, 10.205, 14.984], [9.915, 3.943, 15.337]]}, "run_times": ["melt and quench of 2 cells with the learned potential PET-MAD, 64 runs (166 atoms): 2,394 to 5,449 s each on 4 vCPUs (AMD EPYC, Intel Xeon).", "r²SCAN relaxation, 128 runs (166 atoms): 111 to 646 s each on 16 vCPUs (AMD EPYC, Intel Xeon).", "HSE06 single point, 4 runs (166 atoms): 408 to 1,117 s each on 16 vCPUs (AMD EPYC, Intel Xeon)."]}